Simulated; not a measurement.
{"formula": "Cu2CoSnS4", "space_group": "I-42m", "property": "the band gap in LAK, TASK, mTASK or HLE17, semilocal stand-ins for a hybrid", "method": {"name": "a meta-GGA made for gaps, starting from the crystal as relaxed in r²SCAN", "program": "VASP 6.6.1", "settings": {"functional": "TASK"}, "run_in": "TASK", "in_general": "Each meta-GGA is self-consistent on the ground state's structure and magnetic order, without spin–orbit coupling. In our tests against measured gaps, mean errors for s–p semiconductors and wide-gap insulators were: TASK +0.1 and −0.5 eV, mTASK +0.4 and +0.5, LAK −0.2 and −2.4, HLE17 −0.3 and −1.7, and r²SCAN −0.6 and −2.5. All were low for oxides with empty d shells, and TASK averaged −0.7 in oxides and fluorides. VASP gives the levels, and our own scripts find the band edges. Any check in GPAW calls Libxc through a wrapper of our own for LAK and HLE17, and makes some of its PAW files afresh."}, "structure": {"cell": {"a": 5.382, "c": 10.712}, "sites": [["Cu", "4d", 0, 0.5, 0.25], ["Co", "2a", 0, 0, 0], ["Sn", "2b", 0, 0, 0.5], ["S", "8i", 0.2369, 0.2369, 0.1315]], "relaxed_in": "r²SCAN", "starting_structure": "a measured one from the Crystallography Open Database"}, "values": {"band_gap_in_TASK_in_eV": 0.77, "excess_of_the_least_direct_gap_over_the_band_gap_in_TASK_in_eV": 0}, "notes_on_the_results": {"notes": ["Band gap in TASK, by VASP, on the structure and in the magnetic order that r²SCAN gave: 0.77 eV, direct. That is in the zone of the magnetic cell, which is twice as large as the crystal's primitive cell and folds its bands.", "Band gap in r²SCAN itself, by our DFT code in the ground state: 0.69 eV, indirect.", "Moments within atomic spheres in TASK: Co 2.35 μB (r²SCAN has 2.25)."]}, "run_times": {"this_calculation": ["VASP, TASK ground state and band-edge search, including its r²SCAN start (16 atoms, 64 k-points, spin-polarised): 95 min on 16 vCPUs (AMD EPYC)."]}}